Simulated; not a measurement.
{"formula": "PtP2", "space_group": "Pa-3", "property": "point defect", "of": {"defect": "Pt vacancy"}, "method": {"name": "HSE06 supercell at one k-point, with the atoms held where r²SCAN left them after a search in PBEsol, and corrected for its size", "program": "VASP 6.6.1, with our DFT code for the band gap and the permittivities, and pydefect 0.10.1 for the correction", "known_error": "This sort of defect wasn't checked systematically, but donors' levels deeper than 0.1 eV were 0.3 eV from measured ones on average, and anion vacancies' 0.5 eV."}, "notes": ["Each charge's spin was chosen at a k-point that splits degenerate levels, and in PBEsol unless another came close there, so a higher one may be the true one.", "The remaining notes are on the crystal's structure and ground state.", "The gap in r²SCAN is typically 20 to 30% too narrow, by our tests."], "caution": "Some of these results are doubtful; see the notes after them.", "values": {"host_band_gap_eV": 1.68, "further_charges_may_be_stable": true}, "structure": {"cell": {"a": 5.725}, "sites": [["Pt", "4a", 0, 0, 0], ["P", "8c", 0.39, 0.39, 0.39]], "relaxed_in": "r²SCAN", "starting_structure": "a measured one from the Crystallography Open Database"}, "ground_state": {"method": "r²SCAN", "program": "our DFT code", "energy_above_hull_meV_per_atom": 0, "magnetic_order": "none"}, "notes_on_the_results": {"notes": ["Charges from +4 to −4 were calculated, in a supercell of 48 atoms whose images lie 9.9 Å apart. There, at one mean-value k-point, away from Γ, VASP relaxed 30 defect structures with PBEsol, and then, with r²SCAN, the best at each charge that the defect held. A relaxation stops, often at its first step in the second functional, once it is predicted to gain under 4 meV more in the first or 8 meV in the second, and that gain is counted. One that runs out of steps may have up to 50 meV left. The size correction (after Kumagai and Oba) uses a static permittivity of 19.9.", "VASP then ran HSE06 on eight of the defect's structures and on the perfect cell, with the atoms held. Those are the states that were stable in r²SCAN or might become so, and the hybrid hasn't tested any other charge. The valence-band top is the perfect cell's highest level, moved by r²SCAN's step from its k-point to the true top, and the gap of 1.7 eV is HSE06's by our DFT code. These values leave out spin–orbit coupling, which hardly changes the ground state's gap.", "As the Fermi level rises through the gap, the defect's charge goes from +1 to 0, then −1, then −2, then −3, then −4. (+1/0) lies 0.22 eV above the valence-band top and 1.46 eV below the conduction-band bottom. (0/−1) lies 0.53 eV above the valence-band top and 1.15 eV below the conduction-band bottom. (−1/−2) lies 0.75 eV above the valence-band top and 0.93 eV below the conduction-band bottom. (−2/−3) lies 0.98 eV above the valence-band top and 0.70 eV below the conduction-band bottom. (−3/−4) lies 1.24 eV above the valence-band top and 0.44 eV below the conduction-band bottom.", "Counting from the valence-band top, the study from r²SCAN's energies, in the same gap, has (+1/0) at 0.22 eV; (0/−1) at 0.56 eV; (−1/−2) at 0.84 eV; (−2/−3) at 1.09 eV; (−3/−4) at 1.36 eV.", "At a charge of 0, with two unpaired electrons and 58% of the atoms' spin on four P, its 6 nearest P (at first 2.40 Å away) move about 0.05 Å inwards. At a charge of −1, with one unpaired electron and 61% of the atoms' spin on four P, its 6 nearest P (at first 2.40 Å away) move about 0.05 Å inwards. At a charge of +1, with three unpaired electrons and 58% of the atoms' spin on four P, its 6 nearest P (at first 2.40 Å away) move about 0.05 Å outwards. At a charge of −2, with two unpaired electrons and 58% of the atoms' spin on six P, its 6 nearest P (at first 2.40 Å away) move about 0.05 Å inwards. At a charge of −3, with one unpaired electron and 35% of the atoms' spin on two P, its 6 nearest P (at first 2.40 Å away) move about 0.1 Å inwards.", "The study in r²SCAN has these doubts, which the hybrid hasn't tested. Two or more of the vacancy's holes can bond the anions around it in many ways, and the search began from few of those. In our tests on cations' vacancies a wider one lowered some states by over 1 eV, and changed the stable charges of 25 of 38, mostly by adding a positive one low in the gap. So at the charges that hold that many holes the energy may be too high, and a stable charge or a level may be missing or wrong.", "In r²SCAN another spin lay about as low at a charge of +1, 0, −1 and −2. The hybrid wasn't run with that spin, so such a charge may be more stable than it seems here.", "The charges −1 and −2 are stable by 0.11 eV at most, which is within this method's error, so they may not all be stable.", "The remaining notes are on the crystal's structure and ground state.", "Learned potentials relaxed some other structures of this formula and put them higher, and DFT didn't calculate them, so one may still be lower."]}, "run_times": {"this_property": ["Our DFT code, r²SCAN single point (12 atoms, 54 k-points): 6 s on 4 vCPUs (AMD EPYC).", "Our DFT code, HSE06 single point with band energies (12 atoms, 5×5×5 k-mesh, bands at 4 k-points): 63 s on 16 vCPUs (AMD EPYC).", "Our DFT code, r²SCAN single point with band energies (12 atoms, 5×5×5 k-mesh, bands at 4 k-points): 5 s on 4 vCPUs (AMD EPYC).", "Our DFT code, r²SCAN DFPT Γ-point phonons, permittivity and Born charges with their ground state (12 atoms, 5×5×5 k-mesh, 8×8×8 k-mesh for the density and further k-points of its own for the field's response): 48 s on 16 vCPUs (AMD EPYC).", "pydefect, finite-size charge corrections, 46 runs: 1 to 3 s each on 4 vCPUs, summing to 90 s.", "Its runs, timed or not, include those on the perfect crystal, and the semilocal search for the defect's structures."]}}